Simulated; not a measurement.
{"formula": "Ba3V2O7", "space_group": "I4/mmm", "property": "quasiparticle band gap", "method": {"name": "G₀W₀ from r²SCAN, without phonons or spin–orbit coupling, but for the values that name the coupling", "program": "VASP 6.6.1", "known_error": "In our tests on 16 magnetic insulators of 3d metals, G₀W₀ from r²SCAN missed the measured gap, mostly an optical one, by 0.35 eV on average and by 1.1 at worst, and was usually too narrow, but in one more, which r²SCAN leaves nearly without a gap, it was 2.3 eV too narrow."}, "notes": ["The d orbitals of V are filled as in the ground state, but neither r²SCAN nor G₀W₀ has a U.", "Whether the gap is direct is judged in the zone of the magnetic cell, which is twice as large as the crystal's primitive cell and folds its bands.", "VASP gives the quasiparticle levels, in the ground state's magnetic order, and our own scripts extrapolate them in k-points and basis and interpolate them between k-points.", "The remaining notes are on the crystal's structure and ground state.", "r²SCAN+U can choose the wrong magnetic order, or give one to a crystal that really has none.", "A U can give moments to a compound with one d electron that really has none, as it does the metal SrVO₃, and VO₂, whose ions really pair."], "caution": "The crystal's structure or ground state is in some doubt; see the notes after the results.", "structure": {"cell": {"a": 4.03, "c": 20.74}, "sites": [["Ba", "2a", 0, 0, 0], ["Ba", "4e", 0, 0, 0.1796], ["V", "4e", 0, 0, 0.4054], ["O", "2b", 0, 0, 0.5], ["O", "4e", 0, 0, 0.3169], ["O", "8g", 0, 0.5, 0.0938]], "relaxed_in": "r²SCAN+U (U = 1 eV on V)", "starting_structure": "a calculated one from the Open Quantum Materials Database"}, "values": {"band_gap_eV": 1.35, "gap_type": "indirect, but nearly direct", "least_direct_gap_eV": 1.44, "numerical_error_eV": 0.2, "band_gap_with_spin_orbit_eV": 1.34, "band_gap_in_r²SCAN_eV": 0.22, "quasiparticle_weight_at_valence_top": 0.69, "quasiparticle_weight_at_conduction_bottom": 0.7}, "ground_state": {"method": "r²SCAN+U", "program": "our DFT code", "energy_above_hull_meV_per_atom": 52, "band_gap_eV": 0.72, "magnetic_order": "antiferromagnetic"}, "notes_on_the_results": {"notes": ["By their charge within the atoms' spheres, at the nearest k-points that were calculated, the states at the top are 64% V d and 24% O p, and those at the bottom 67% V d and 13% O p. In these runs r²SCAN's own gap is 0.22 eV. The electrons' permittivity ε∞, in the RPA on r²SCAN's orbitals, is 5.4 on the finest mesh. The quasiparticles' weights Z are 0.69 at the top and 0.70 at the bottom.", "Convergence: meshes of 4, 8 and 15 k-points, with the screening and the empty bands cut off at 100 eV, put the two edge states 1.18 eV apart. Extrapolating the mesh changes that by +0.03 eV, and extrapolating the basis by +0.13 eV. These steps are numerical, and only their sum is G₀W₀'s gap. The basis's effect was found by G₀W₀ from r²SCAN+U on a coarse mesh, in the chemical cell with parallel spins, with cutoffs of up to 340 eV, and carried to these states by a fit on their orbitals. The gap's numerical error is about ±0.20 eV, mostly from the basis.", "With spin–orbit coupling and the spins along c, the gap is 1.34 eV. The shifts are those of like states in PBEsol+U, at the edges' k-points and others near them in energy. They are found in a fixed potential, so any reordering of the d orbitals is left out. Self-consistent r²SCAN+U was tried first, but didn't finish, or didn't reach this state or find its like levels.", "So narrow a gap in r²SCAN screens too strongly, and one step of GW from it is unreliable. The basis's effect was found from orbitals whose gap on the coarse mesh is 1.7 eV, far from r²SCAN's. In our tests on three fluorides of Cu and Cr with such a difference, that effect was wrong by up to 0.6 eV, in either direction. The numerical error allows only 0.15 eV for this.", "The remaining notes are on the crystal's structure and ground state.", "The lowest calculated mixture of competing phases rests on the fitted energy of V, with which that metal's compounds are usually off by 0.1 eV for each of its atoms, and seldom by over 0.3. Alloys and other metal-rich compounds of V are left out in r²SCAN+U, and one of them might lower the mixture."]}, "run_times": {"this_property": ["Our DFT code, r²SCAN+U single point with band energies (24 atoms, 128 k-points, bands at 5 k-points, spin-polarised): 26 s on 4 vCPUs (AMD EPYC 9R45)."]}}